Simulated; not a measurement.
{"formula": "Fe2Se3S", "space_group": "Pm", "property": "refractive index and optical absorption", "method": {"name": "r²SCAN by independent particles, moved to HSE06's gap, without excitons, local fields, phonons or spin–orbit coupling", "program": "dft", "known_error": "In our tests on 54 crystals with direct gaps over 1.2 eV, it missed the refractive index measured below the gap by 3% on average, while Abbe numbers were about a quarter too high, and absorption near the edge was often only half the measured."}, "notes": ["The onsets share the error of HSE06's gap. In our tests on eight compounds of Cr, Fe, Co or Ni without moments, HSE06's gap was always wider than the measured one, by 0.5 to 2.3 eV, about as much as it lay above plain r²SCAN's.", "Coordinates of k are in the reciprocal axes of the conventional cell."], "caution": "Some of these results are doubtful; see the notes after them.", "structure": {"cell": {"a": 4.704, "b": 3.534, "c": 5.674, "beta": 91.01}, "sites": [["Fe", "1a", 0, 0, 0], ["Fe", "1b", 0.4848, 0.5, 0.4875], ["Se", "1a", 0.2013, 0, 0.6242], ["Se", "1a", 0.7759, 0, 0.3632], ["Se", "1b", 0.6998, 0.5, 0.869], ["S", "1b", 0.2789, 0.5, 0.1254]], "relaxed_in": "r²SCAN", "starting_structure": "a calculated one from the Open Quantum Materials Database"}, "values": {"refractive_index_at_long_wavelengths": 3.84, "electronic_permittivity": 14.8, "refractive_index_at_589_nm": 5.21, "refractive_index_at_589_nm_by_polarisation": {"along b": 4.82, "along c": 5.15, "perpendicular to the bc plane": 5.63}, "birefringence_at_long_wavelengths": 0.47, "birefringence_at_589_nm": 0.815, "abbe_number": null, "onset_of_direct_absorption_at_1_per_μm_eV": 1.99, "onset_above_band_gap_eV": 0.39, "onset_of_direct_absorption_at_10_per_μm_eV": 2.11, "direct_absorption_at_589_nm_per_μm": 9.2, "efficiency_of_an_ideal_solar_cell_0.5_μm_thick_by_direct_absorption_percent": 17.4}, "ground_state": {"method": "r²SCAN", "program": "dft", "energy_above_hull_meV_per_atom": 38, "magnetic_order": "none"}, "notes_on_the_results": {"notes": ["Every transition is moved up by 0.72 eV, which makes the least direct gap 1.99 eV, as in HSE06. The band gap in HSE06 is 1.61 eV, and without phonons nothing is absorbed between the two.", "The transition across r²SCAN's least direct gap, at a point near k = (0.31, 0, −0.21), is weak: its Kane energy 2|p|²/m is 0.05 eV, as a mean over polarisations. The first transition at that point whose mean Kane energy is 1 eV or more lies 1.20 eV higher.", "Some polarisation reaches 1 per μm at 1.99 eV, and at 2.08 eV all of them do, a spread of 0.08 eV. The first polarisation lies at 24° from a and the last at 26° from c, 89° apart.", "Up to 9 eV, the mean ε₂, smoothed, has peaks of 23 at 3.2 eV and 19 at 4.5 eV.", "Light of 589 nm lies above the direct gap, so the index there is the real part of a complex one, which we haven't tested and which can change fast with the wavelength. The mean index rises by 0.4575 from 656 to 486 nm, for an Abbe number of 9.2, which doesn't count, since the crystal absorbs at or near those wavelengths.", "Sunlight (AM1.5G) offers 25.3 mA/cm² above the band gap of 1.61 eV, of which a film 500 nm thick on a mirror, with no reflection at its front, absorbs 14.6 by direct transitions. With only the radiative loss of a perfect absorber with that gap, a film's efficiency would be 17.4%. With so indirect a gap a real film also absorbs with a phonon's help, as silicon does, and could be far more efficient.", "If this gap lies between the filled and the empty d levels of Fe, HSE06 may overstate it, since in pyrite it sets such levels over 1 eV farther apart than GW does (Zhang and Jiang, 2021, Front. Chem. 9, 747972). The onsets would then be too high, and the index too low.", "The remaining notes are on the crystal's structure and ground state.", "At its size, the gap in r²SCAN is typically 20 to 40% too narrow, by our tests, and can be under half the real one."]}, "run_times": {"this_property": ["HSE06 single point with band energies (6 atoms, 160 k-points, bands at 10 k-points): 33 s on 16 vCPUs (AMD EPYC).", "r²SCAN single point with independent-particle optics, 2 runs (6 atoms, 320 k-points): 34 s (1 k-point for the optics, 19 empty bands) and 16 min (31 empty bands) on 4 vCPUs (AMD EPYC).", "Together these used 77 vCPU-minutes."]}}